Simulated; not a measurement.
{"formula": "KGaTe3", "space_group": "P1", "property": "Bader charges", "method": {"name": "r²SCAN+rVV10, with Bader's analysis of the density", "program": "our DFT code", "known_error": "In our tests on over 100 crystals, our DFT code's and VASP's mean charges of an element differed by 0.01 e in the median, and by about 0.3 e at most, in perchlorates, where our DFT code's match a calculation with all the electrons."}, "notes": ["Sites are numbered by element in the order of the structure's list, and are given only where an element's atoms differ by 0.05 e or more.", "A Bader charge is not an oxidation state: in a salt it's usually smaller, and in an alloy it also counts how the atoms share the space.", "Our own script averages the atoms' charges, and gives any maximum of the density on a bond between two like atoms of a non-metal or metalloid to those atoms.", "The values leave out spin–orbit coupling.", "The remaining notes are on the crystal's structure and ground state.", "The gap in r²SCAN+rVV10 is typically 20 to 30% too narrow, by our tests."], "values": {"mean_charges_e": {"K": 0.84, "Ga": 0.69, "Te": -0.51}, "charges_of_unlike_sites_e": {"Te1": -0.7, "Te2": -0.43, "Te3": -0.71, "Te4": -0.41, "Te5": -0.39, "Te6": -0.4}, "mean_basin_volumes_Å3": {"K": 25.0, "Ga": 17.2, "Te": 47.6}}, "structure": {"cell": {"a": 7.352, "b": 7.879, "c": 7.809, "alpha": 60.1, "beta": 75.02, "gamma": 86.83}, "sites": [["K", "1a", 0, 0, 0], ["K", "1a", 0.3565, 0.6208, 0.7067], ["Ga", "1a", 0.3511, 0.2445, 0.3665], ["Ga", "1a", 0.8267, 0.2677, 0.4543], ["Te", "1a", 0.0658, 1.0082, 0.4591], ["Te", "1a", 0.2819, 0.6125, 0.2565], ["Te", "1a", 0.4936, 0.0895, 0.6822], ["Te", "1a", 0.609, 0.2741, 0.0442], ["Te", "1a", 0.8433, 0.5176, 0.0696], ["Te", "1a", 0.9486, 0.4897, 0.5703]], "relaxed_in": "r²SCAN+rVV10", "starting_structure": "a calculated one from the Alexandria database"}, "ground_state": {"method": "r²SCAN+rVV10", "program": "our DFT code", "energy_above_hull_meV_per_atom": 48, "magnetic_order": "none"}, "notes_on_the_results": {"notes": ["The basins leave out 2% of the cell, where the density is under 0.001 electrons per bohr³."]}, "run_times": {"this_property": ["Our DFT code, r²SCAN+rVV10 single point with Bader charges (10 atoms, 120 k-points): 40 s on 16 vCPUs (Intel Xeon)."]}}